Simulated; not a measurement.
{"formula": "Zr5Ga2Si", "space_group": "I4/mcm", "property": "magnetic ground state among collinear orders", "method": {"name": "r²SCAN", "program": "dft", "known_error": "On metals with no moment on V to Ni or in an f shell in our tests, it told rightly whether a magnet has a net moment or is an antiferromagnet in 4 of 7, gave moments to 7 of 18 that have no magnetic order, and made weak magnets' moments several times too large. Its competing phases and elements may have used any of our builds. Put on one zero, their energies agreed within 0.13 meV per atom in nine of ten, but about one magnetic run in fifty ended in another state."}, "notes": ["The moments are spins alone, and a site's is that within a sphere whose radius is about 0.4 of its atom's shortest bond.", "A label such as Zr1 counts that element's sites, in the structure's order.", "r²SCAN can give a metal moments that are too large, or that the real one lacks, and can choose the wrong order."], "caution": "Some of these results are doubtful; see the notes after them.", "values": {"magnetic_order": "ferromagnetic", "kind_of_order_is_decided_in_this_method": true, "net_moment_μB_per_formula_unit": 3.45, "magnetisation_T": 0.25, "site_moments_μB": {"Zr1": 0.55, "Zr2": 0.35, "Ga": -0.03, "Si": -0.07}, "spin_polarisation_at_fermi_level_percent": -35, "list_of_orders": [{"order": "parallel spins", "energy_meV_per_magnetic_atom": 0}, {"order": "spins opposed in 1/4 of the Zr1–Zr2 pairs at 3.26 Å, half of the Zr2–Zr2 pairs at 3.41 Å, 1/4 at 3.46 Å and half of the Zr1–Zr1 pairs at 5.05 Å", "energy_meV_per_magnetic_atom": 8.5}, {"order": "spins opposed in none of the Zr2–Zr2 pairs at 3.41 Å and all at 3.46 Å (0.3 μB on only 4/5 of the Zr)", "energy_meV_per_magnetic_atom": 12.4}]}, "structure": {"cell": {"a": 7.138, "c": 12.557}, "sites": [["Zr", "4c", 0, 0, 0], ["Zr", "16l", 0.1689, 0.6689, 0.1515], ["Ga", "8h", 0.3717, 0.8717, 0], ["Si", "4a", 0, 0, 0.25]], "relaxed_in": "r²SCAN", "starting_structure": "a calculated one from the Alexandria database"}, "ground_state": {"method": "r²SCAN", "program": "dft", "energy_above_hull_meV_per_atom": 77}, "notes_on_the_results": {"notes": ["By their coarse meshes of k-points, the list's energies can be several meV off.", "The polarisation is averaged over about 0.1 eV, and is negative since it favours the minority spin.", "This is the lowest state found from 18 collinear starts. The list's distances and energies, per Zr, are from rougher runs with fewer k-points, on the structure relaxed from parallel spins. With the two compared states relaxed and with the full k-points, the best other state lies 6.8 meV per Zr higher. The list leaves out further states, from +15.0 up."]}}